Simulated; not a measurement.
{"formula": "Ba8V7O22", "space_group": "C2/m", "property": "lattice thermal conductivity", "of": {"temperature_K": 300}, "method": {"name": "the phonons' Boltzmann equation with three-phonon, four-phonon and isotope scattering but none by spins, and wave-like tunnelling between branches, on forces from r²SCAN+U", "program": "The DFT code, phono3py 4.13 and FourPhonon 1.3, with our own scripts for the force constants", "known_error": "Our test against measurement left out runs that failed such a check."}, "notes": ["The forces are those of the ferromagnetic state that was calculated, at 0 K. Heat that the spins carry is left out, and so is their scattering of phonons. That scattering would lower the lattice's part, above all where the spins are disordered. In our test at 300 K, MnF₂, MnO and MnTe, and NiO and Fe₂O₃ with a U, came out at 0.7 to 1.4 times their measured conductivities, but Cr₂O₃ at 3.4 times.", "An element's sites are numbered in the order in which the structure lists them.", "Wavevectors q are in the reciprocal axes of the conventional cell.", "The remaining notes are on the crystal's structure and ground state.", "In our tests on oxides, the gap in r²SCAN with a U missed measured ones by 0.5 eV on average, and was about as often too wide as too narrow.", "r²SCAN+U can choose the wrong magnetic order, or give one to a crystal that really has none.", "With a U, an order of the d orbitals can distort a crystal far more than it really does."], "caution": "Some of these results are doubtful; see the notes after them.", "values": {"conductivity_W_per_m_K": null}, "structure": {"cell": {"a": 10.033, "b": 5.775, "c": 19.443, "beta": 100.34}, "sites": [["Ba", "4i", 0.1198, 0, 0.3157], ["Ba", "4i", 0.1808, 0, 0.5435], ["Ba", "4i", 0.3171, 0, 0.9526], ["Ba", "4i", 0.391, 0, 0.1674], ["V", "2a", 0, 0, 0], ["V", "4i", 0.046, 0, 0.1339], ["V", "4i", 0.2549, 0, 0.7679], ["V", "4i", 0.4626, 0, 0.3963], ["O", "4i", 0.0992, 0, 0.7998], ["O", "4i", 0.1713, 0, 0.0615], ["O", "4i", 0.2558, 0, 0.68], ["O", "4i", 0.3174, 0, 0.4317], ["O", "4i", 0.4113, 0, 0.3083], ["O", "8j", 0.0532, 0.2258, 0.934], ["O", "8j", 0.0545, 0.2561, 0.4241], ["O", "8j", 0.1495, 0.2509, 0.1921]], "relaxed_in": "r²SCAN+U (U = 1 eV on V)", "starting_structure": "a measured one from the Crystallography Open Database"}, "ground_state": {"method": "r²SCAN+U", "program": "dft", "energy_above_hull_meV_per_atom": 0, "magnetic_order": "ferromagnetic", "kind_of_order_is_decided_in_this_method": false}, "notes_on_the_results": {"notes": ["The conductivity isn't settled, since the mesh of phonons is too coarse for it.", "The solution itself came to 1.50 W/(m K), as a mean over directions. That and the figures below may be far off, and count as no values. The force constants were fitted to the forces in 36 randomly displaced supercells, with Born charges found by perturbation theory with PBEsol+U, on the crystal as relaxed in that, with a U of 2.4 eV on V.", "By direction, the solution came to 1.55 W/(m K) along a, 1.76 along b and 1.20 along c.", "The heat capacity is 2.22 MJ/(m³ K). In displacements as large as classical thermal motion's, the cubic forces are 17% of the harmonic ones. The strongest bonds set that figure, which says little of a loosely held atom. Over all the modes, most of which carry little heat, the phonons' widths are on average 3.3% of their frequencies. Four-phonon collisions make 16% of the scattering of those that carry the heat.", "Half of the heat is carried by phonons below 51 cm⁻¹, and nine tenths below 261, in a spectrum that reaches 917. Half is carried by free paths of over 11 nm, in modes that hold 0.75% of the heat capacity. Half is carried by phonons that are faster than 2.2 km/s, and half by those that live longer than 4.4 ps. These medians follow whichever modes still carry the heat, so more scattering can raise them.", "By frequency, in steps of 50 cm⁻¹ from zero, the shares of the heat are 48, 25, 6, 6, 4, 2, 1 and 2%, with 5% above 400. By branch, counted from the lowest at each wavevector, the first 6 carry 18, 21, 7, 4, 4 and 4%, and the other 105 together 43%.", "These are the 8 modes with the largest shares of the heat on this mesh of 126 wavevectors, each with its number of equivalent wavevectors, its frequency, speed and lifetime, and their joint share: branch 2 at q = (0, 1/7, 0), ×2, 22 cm⁻¹, 2.7 km/s, 29 ps, 4.3%; branch 1 at q = (0, 0, 1/3), ×2, 15 cm⁻¹, 2.6 km/s, 41 ps, 3.6%; branch 2 at q = (0, 0, 1/3), ×2, 15 cm⁻¹, 2.6 km/s, 40 ps, 3.5%; branch 1 at q = (0, 1/7, 1/3), ×4, 25 cm⁻¹, 2.6 km/s, 14 ps, 3.3%; branch 3 at q = (0, 1/7, 0), ×2, 42 cm⁻¹, 4.0 km/s, 8.5 ps, 2.9%; branch 2 at q = (1/3, 0, 0), ×2, 29 cm⁻¹, 2.6 km/s, 14 ps, 2.8%; branch 7 at q = (1/3, 0, 0), ×2, 57 cm⁻¹, 3.6 km/s, 7.6 ps, 2.7%; branch 1 at q = (0, 1/7, 0), ×2, 19 cm⁻¹, 2.5 km/s, 21 ps, 2.6%. The modes nearest Γ also stand for the longer waves that the mesh misses, so their shares, and those of the lowest frequencies, depend on the mesh. The four-phonon rates are sampled at random, so the lifetime and share of a mode that is scattered mostly that way can be far off.", "It would be 19% higher without four-phonon scattering, the same with one isotope of each element, and 1% lower by relaxation times, which treat every collision as resisting the flow. Tunnelling between modes gives 30% of it, or 0.45 W/(m K), which is left out of the shares of the heat above. Our own correction for the longest sound waves, which phono3py's mesh samples poorly, gives 11% of the conductivity. In grains of 100 nm, whose walls scatter every phonon, it is 1.32 W/(m K), or 88% as much. Of the heat in those grains, tunnelling aside, half is carried below 60 cm⁻¹ and nine tenths below 305, and the lowest three branches carry 38%. With the bulk crystal's tunnelling, the conductivity within such a grain is 1.41 W/(m K) along a, 1.55 along b and 1.01 along c. Tunnelling isn't calculated again for the mean values without four-phonon scattering, with one isotope of each element and in grains, but is held at 0.45 W/(m K).", "By the fitted force constants, the lowest optical mode at Γ is 37 cm⁻¹, moving the atoms mostly along b, with 75% of its kinetic energy on Ba (70% on Ba1) and 21% on O; and the lowest mode of the waves that double the cell, at q = (0, 0, 1/2), is 22 cm⁻¹, moving the atoms mostly along a, with 61% of its kinetic energy on Ba (30% on Ba3 and 22% on Ba4), 21% on V and 19% on O. Under 40 cm⁻¹ the fit can be off by tens of cm⁻¹, and can hide a weak instability.", "A separate calculation of its harmonic spectrum, by frozen waves, found no imaginary mode at its own wavevectors.", "The remaining notes are on the crystal's structure and ground state.", "The crystal's relaxation began in space group R-3m with 37 atoms in the primitive cell, and didn't keep that symmetry.", "The lowest calculated mixture of competing phases rests on the fitted energy of V, with which that metal's compounds are usually off by 0.1 eV for each of its atoms, and seldom by over 0.3. Alloys and other metal-rich compounds of V are left out in r²SCAN+U, and one of them might lower the mixture.", "The magnetic order is undecided, since the lowest states are too close to rank with confidence.", "The gap depends on the order: in r²SCAN+U and on the same k-points, another state, with opposed spins and no net moment, has a gap that is 0.06 eV wider."]}, "run_times": {"this_property": ["Drawing of randomly displaced supercells: 8 s on 4 vCPUs (AMD EPYC).", "r²SCAN+U single point, 31 runs (spin-polarised): from 5.7 min (222 atoms, 4 k-points) to 36 min (370 atoms, 2 k-points) on 16 vCPUs (AMD EPYC), summing to 5.2 h.", "r²SCAN+U single point, 9 runs (spin-polarised): from 7.2 min (222 atoms, 2×2×2 k-mesh) to 90 min (370 atoms, 2×2×2 k-mesh) on 32 vCPUs, summing to 3.1 h.", "PBEsol+U single point, 4 runs (spin-polarised): from 25 s (74 atoms, 8 k-points) to 1.9 min (74 atoms, 48 k-points) on 16 vCPUs (AMD EPYC), summing to 3.8 min.", "PBEsol+U search for the lowest filling of the orbitals (74 atoms, 4 k-points, spin-polarised, light settings): 7.8 min on 16 vCPUs (AMD EPYC).", "PBEsol+U relaxation, 2 runs (74 atoms, spin-polarised): 1.9 min (42 k-points, 2 steps) and 3.7 min (20 k-points, 10 steps) on 16 vCPUs (AMD EPYC).", "PBEsol+U single point with band energies, 3 runs (37 atoms, 84 k-points, spin-polarised): from 56 s (bands at 15 k-points) to 1.8 min (bands at 164 k-points) on 16 vCPUs (AMD EPYC), summing to 3.6 min.", "PBEsol+U DFPT permittivity and Born charges with their ground state (37 atoms, 84 k-points, spin-polarised): 71 min on 32 vCPUs (Intel Xeon).", "phono3py and FourPhonon, phonon Boltzmann transport with three-phonon scattering and randomly sampled four-phonon processes, after a fit of force constants to given forces (37 atoms, 126 three-phonon q-points): 15 min on 16 vCPUs (Intel Xeon).", "Together these used 231 vCPU-hours."]}}